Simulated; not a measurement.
{"formula": "NiCoP2O7", "space_group": "C2", "property": "refractive index and optical absorption", "method": {"name": "r²SCAN+U by independent particles, moved to HSE06's gap, without excitons, local fields, phonons or spin–orbit coupling", "program": "dft", "known_error": "We have no test on magnets, and in our tests on 54 other crystals with direct gaps over 1.2 eV, it missed the refractive index measured below the gap by 3% on average."}, "notes": ["In a magnet one shift for all transitions is crude, and those within an ion's own shell, which colour many such crystals, are missing.", "The onsets share the error of HSE06's gap. In our tests on 44 magnetic insulators of 3d metals, HSE06 missed the measured gap, mostly an edge of absorption, by 0.7 eV on average, and was usually too wide.", "The remaining notes are on the crystal's structure and ground state.", "In our tests on oxides, the gap in r²SCAN with a U missed measured ones by 0.5 eV on average, and was about as often too wide as too narrow.", "r²SCAN+U can choose the wrong magnetic order, or give one to a crystal that really has none."], "values": {"refractive_index_at_long_wavelengths": 1.73, "electronic_permittivity": 3.0, "refractive_index_at_589_nm": 1.75, "refractive_index_at_589_nm_by_polarisation": {"at 10° from c": 1.73, "nearly perpendicular to the bc plane": 1.76, "along b": 1.76}, "birefringence_at_long_wavelengths": 0.025, "birefringence_at_589_nm": 0.026, "abbe_number": 58, "onset_of_direct_absorption_at_1_per_μm_eV": 5.14, "onset_above_band_gap_eV": 0.24, "onset_of_direct_absorption_at_10_per_μm_eV": 6.14, "direct_absorption_at_589_nm_per_μm": 0, "efficiency_of_an_ideal_solar_cell_0.5_μm_thick_by_direct_absorption_percent": 0.0}, "structure": {"cell": {"a": 6.482, "b": 8.319, "c": 4.476, "beta": 103.02}, "sites": [["Ni", "2a", 0, 0, 0], ["Co", "2a", 0, 0.3722, 0], ["P", "4c", 0.2176, 0.6813, 0.4059], ["O", "2b", 0, 0.6611, 0.5], ["O", "4c", 0.1223, 0.1854, 0.2865], ["O", "4c", 0.2175, 0.8362, 0.2264], ["O", "4c", 0.2354, 0.5313, 0.2165]], "relaxed_in": "r²SCAN+U (U = 2.4 eV on Ni and 2.3 eV on Co)", "starting_structure": "a calculated one from the Open Quantum Materials Database"}, "ground_state": {"method": "r²SCAN+U", "program": "dft", "energy_above_hull_meV_per_atom": 10, "magnetic_order": "antiferromagnetic"}, "notes_on_the_results": {"notes": ["Every transition is moved up by 1.14 eV, which makes the least direct gap 4.92 eV, as in HSE06. The band gap in HSE06 is 4.90 eV, and without phonons nothing is absorbed between the two.", "The transition across r²SCAN+U's least direct gap is weak: its Kane energy 2|p|²/m is 0.01 eV, as a mean over polarisations. No transition at that point up to 3.0 eV higher has a mean Kane energy of 1 eV.", "Some polarisation reaches 1 per μm at 4.93 eV, and at 5.33 eV all of them do, a spread of 0.40 eV. The first polarisation lies along b and the last along c, 90° apart. In between, the strongest absorption falls back to 0.84 per μm, at 5.06 eV.", "Up to 12 eV, the mean ε₂, smoothed, has a peak of 3.6 at 11.2 eV."]}, "run_times": {"this_property": ["HSE06 single point with band energies (22 atoms, 24 k-points, bands at 5 k-points, spin-polarised): 55 s on 16 vCPUs (AMD EPYC).", "r²SCAN+U single point with independent-particle optics, 2 runs (22 atoms, 162 k-points, spin-polarised): 59 s (1 k-point for the optics, 55 empty bands) and 11 min (76 empty bands) on 16 vCPUs (AMD EPYC).", "Together these used 3.5 vCPU-hours."]}}